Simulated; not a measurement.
{"formula": "Bi4Ta2O11", "space_group": "P-1", "property": "relaxed structure and formation energy", "method": {"name": "r²SCAN", "program": "dft", "known_error": "On oxides and halides in our tests, it missed measured formation enthalpies by 0.07 eV per atom and volumes by 1% on average. Its competing phases and elements may have used one too. Put on one zero, their energies agreed within 0.13 meV per atom in nine of ten, but about one magnetic run in fifty ended in another state."}, "notes": ["A learned potential took the relaxation's first steps, and DFT finished it. No distortion of lower symmetry was looked for, except any that an order of spins or orbitals brings, so the crystal may be unstable against one.", "The values with spin–orbit coupling rest on a further run, with no atom moved. All the others leave it out. In our tests on four compounds of Pb, formation energies lay 0.12 eV per atom below measured enthalpies on average without the coupling, and 0.03 below with it.", "The hull is built from a list of measured and predicted phases of these elements, in the same method. Most of those were relaxed by a learned potential and then loosely by DFT, which in a few left the potential's cell as it was.", "In our tests the cohesive energies of 22 transition metals missed by 0.4 eV per atom on average, and a compound carries its elements' errors in proportion.", "Without spin–orbit coupling, which lowers free atoms of Tl, Pb, Bi and Po, the cohesive energy is too high.", "A label such as Bi1 counts that element's sites, in the structure's order.", "The formation energy is relative to rhombohedral Bi, bcc Ta and O₂ molecules.", "With spin–orbit coupling a gap in r²SCAN is usually too narrow, so it needn't be nearer the real one than the gap without."], "caution": "Some of these results are doubtful; see the notes after them.", "structure": {"cell": {"a": 6.613, "b": 7.668, "c": 9.942, "alpha": 79.01, "beta": 89.57, "gamma": 89.87}, "sites": [["Bi", "2i", 0.0679, 0.0488, 0.3169], ["Bi", "2i", 0.1096, 0.5459, 0.3317], ["Bi", "2i", 0.2491, 0.8732, 0.023], ["Bi", "2i", 0.2644, 0.3749, 0.0196], ["Ta", "2i", 0.4105, 0.2024, 0.6906], ["Ta", "2i", 0.4155, 0.703, 0.6865], ["O", "2i", 0.0408, 0.0875, 0.1049], ["O", "2i", 0.0947, 0.6131, 0.118], ["O", "2i", 0.1316, 0.2576, 0.651], ["O", "2i", 0.1315, 0.6565, 0.673], ["O", "2i", 0.2832, 0.2691, 0.2623], ["O", "2i", 0.2862, 0.8542, 0.2629], ["O", "2i", 0.3428, 0.9464, 0.713], ["O", "2i", 0.3884, 0.1754, 0.8947], ["O", "2i", 0.4123, 0.6335, 0.9014], ["O", "2i", 0.4821, 0.4537, 0.685], ["O", "2i", 0.4941, 0.7823, 0.4998]], "relaxed_in": "r²SCAN", "before_relaxation": {"source": "a calculated one from the Materials Project", "space_group": "P-1", "cell": {"a": 6.591, "b": 7.668, "c": 9.91, "alpha": 78.9, "beta": 89.76, "gamma": 89.92}, "sites": [["Bi", "2i", 0.0646, 0.0472, 0.3182], ["Bi", "2i", 0.1158, 0.5448, 0.3328], ["Bi", "2i", 0.252, 0.872, 0.0212], ["Bi", "2i", 0.2592, 0.3725, 0.0209], ["Ta", "2i", 0.4093, 0.2023, 0.6905], ["Ta", "2i", 0.4132, 0.7033, 0.6877], ["O", "2i", 0.0431, 0.0923, 0.1036], ["O", "2i", 0.091, 0.6079, 0.1167], ["O", "2i", 0.1283, 0.2572, 0.6511], ["O", "2i", 0.129, 0.6595, 0.6669], ["O", "2i", 0.2828, 0.2706, 0.2619], ["O", "2i", 0.2859, 0.8515, 0.2634], ["O", "2i", 0.3363, 0.9465, 0.7122], ["O", "2i", 0.3879, 0.1685, 0.8966], ["O", "2i", 0.4082, 0.6376, 0.9017], ["O", "2i", 0.4797, 0.4529, 0.6878], ["O", "2i", 0.4975, 0.7824, 0.5003]]}}, "values": {"formation_energy_eV_per_atom": -2.099, "energy_above_hull_meV_per_atom": 0, "cohesive_energy_eV_per_atom": 5.41, "band_gap_eV": 3.29, "gap_is_direct": false, "least_direct_gap_eV": 3.31, "density_g_per_cm3": 9.22, "volume_Å3_per_atom": 14.56, "magnetic_order": "none", "formation_energy_with_spin_orbit_eV_per_atom": -1.985, "band_gap_with_spin_orbit_eV": 2.91, "least_direct_gap_with_spin_orbit_eV": 2.96, "dimensions_of_bonding": 3, "is_polar": false, "nearest_neighbours_Å": {"Ta–O": 1.91, "Bi–O": 2.08}, "neighbours": {"Bi1 and Bi2": "6 O (3 at 2.08 to 2.24 and 3 at 2.61 to 2.73 Å)", "Bi3 and Bi4": "7 O at 2.28 to 2.74 Å [more O from 3.08 Å]", "Ta1 and Ta2": "6 O at 1.91 to 2.10 Å [TaO₆ octahedron, uneven bonds, angles 77 to 103°]", "O1": "4 Bi at 2.08 to 2.65 Å", "O2": "4 Bi at 2.09 to 2.74 Å", "O3 and O4": "1 Ta at 1.92 Å and 2 Bi (1 at 2.22 to 2.24 and 1 at 2.63 to 2.66 Å)", "O5, O6 and O8": "1 Ta at 2.00 to 2.09 Å and 3 Bi at 2.20 to 2.61 Å", "O7 and O10": "2 Ta at 1.96 to 1.99 Å (150 to 153° apart) and 1 Bi at 2.70 to 2.73 Å", "O9": "1 Ta at 2.10 Å and 3 Bi (1 at 2.28, 1 at 2.32 and 1 at 2.61 Å)", "O11": "2 Ta at 1.91 and 1.97 Å (165° apart)"}, "shortest_distances_of_other_pairs_Å": {"Bi–Ta": 3.58, "Bi–Bi": 3.58, "Ta–Ta": 3.83}, "lowest_mixture_of_other_formulas": [{"formula": "Bi3TaO7", "space_group": "P-1", "share_of_atoms": 0.647, "formation_energy_eV_per_atom": -1.916, "structure_is_by_analogy": true}, {"formula": "BiTaO4", "space_group": "Pnna", "share_of_atoms": 0.353, "formation_energy_eV_per_atom": -2.427, "structure_is_from": "the Materials Project"}], "energy_above_that_mixture_meV_per_atom": -2}, "measured": ["Measured on Bi4Ta2O11 (phase not stated): density 9.306 g/cm³ (from XRD lattice parameters)."], "notes_on_the_results": {"notes": ["Through their 6 O, Bi1 and Bi2 each share edges with 4 Bi and 2 Ta, and corners with 1 Bi (Bi–O–Bi 122 to 128°) and 2 Ta. Through their 7 O, Bi3 and Bi4 each share edges with 8 Bi and 1 Ta, and corners with 1 Bi and 2 Ta. Through its 6 O, each Ta shares edges with 3 Bi, and corners with 4 Bi and 3 Ta (Ta–O–Ta 150 to 165°).", "Learned potentials relaxed some other structures of this formula and put them higher, and DFT didn't calculate them. The nearest is in space group P1, and is estimated to lie about 100 meV per atom higher.", "The relaxed crystal is itself among the listed phases, one from the Materials Project, and the Materials Project or the COD lists a sample in its space group.", "No moments survive from a start with parallel spins.", "The band gap is indirect, from a point near k = (0.13, −0.11, 0.08) to the zone-boundary point k = (0.5, 0, 0). The least direct gap lies at Γ. Here k is in the reciprocal axes of the conventional cell.", "Its band edges weren't searched for again with spin–orbit coupling, so its gap with that may be too wide.", "Without spin–orbit coupling, a wide gap in r²SCAN of an oxide of Bi is typically within about 10% of the measured edge of absorption."]}, "run_times": {"relaxation_and_ground_state": ["The learned potential PET-MAD, first guess at the structure, which DFT may not use (34 atoms): 18 s on 4 vCPUs (AMD EPYC).", "r²SCAN single point, 3 runs (34 atoms): from 27 s (18 k-points) to 5.0 min (90 k-points) on 4 vCPUs, summing to 6.2 min.", "r²SCAN relaxation (34 atoms, 18 k-points, 8 steps): 4 s on one H100 GPU.", "r²SCAN single point with band energies (34 atoms, 18 k-points, bands at 107 k-points): 4 s on one H100 GPU.", "r²SCAN single point with band energies (34 atoms, 18 k-points, bands at 45 k-points): 12 s on 16 vCPUs (AMD EPYC).", "r²SCAN+SOC single point with band energies (34 atoms, 18 k-points, bands at 15 k-points): 52 s on 16 vCPUs (AMD EPYC).", "Together these used 43 vCPU-minutes and 7 s of an H100."]}}